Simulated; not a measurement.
{"formula": "TaVSi", "space_group": "P-62m", "property": "relaxed structure and formation energy", "method": {"name": "r²SCAN", "program": "dft", "known_error": "On magnetic metals in our tests, it missed measured formation enthalpies by 0.08 eV per atom and volumes by 2% on average. Its competing phases and elements may have used any of our builds. Put on one zero, their energies agreed within 0.13 meV per atom in nine of ten, but about one magnetic run in fifty ended in another state."}, "notes": ["A learned potential took the relaxation's first steps, and DFT finished it. No distortion of lower symmetry was looked for, except any that an order of spins or orbitals brings, so the crystal may be unstable against one.", "The values with spin–orbit coupling rest on a further run, with no atom moved and the spins started along c. All the others leave it out.", "The hull is built from a list of measured and predicted phases of these elements, in the same method. Most of those were relaxed by a learned potential and then loosely by DFT, which in a few left the potential's cell as it was.", "In our tests the cohesive energies of 22 transition metals missed by 0.4 eV per atom on average, and a compound carries its elements' errors in proportion.", "The states at the Fermi level are averaged over about 0.1 eV.", "A label such as Si1 counts that element's sites, in the structure's order.", "The formation energy is relative to bcc Ta, bcc V and diamond Si.", "r²SCAN can give a metal moments that are too large, or that the real one lacks, and can choose the wrong order."], "structure": {"cell": {"a": 6.69, "c": 3.406}, "sites": [["Ta", "3f", 0.4074, 0, 0], ["V", "3g", 0.7456, 0, 0.5], ["Si", "1a", 0, 0, 0], ["Si", "2d", "1/3", "2/3", 0.5]], "relaxed_in": "r²SCAN", "before_relaxation": {"source": "a calculated one from the Alexandria database", "space_group": "P-62m", "cell": {"a": 6.721, "c": 3.405}, "sites": [["Ta", "3f", 0.4076, 0, 0], ["V", "3g", 0.7453, 0, 0.5], ["Si", "1a", 0, 0, 0], ["Si", "2d", "1/3", "2/3", 0.5]]}}, "values": {"formation_energy_eV_per_atom": -0.625, "energy_above_hull_meV_per_atom": 58, "cohesive_energy_eV_per_atom": 6.39, "band_gap_eV": 0.0, "states_at_fermi_level_per_eV_per_atom": 0.24, "unenhanced_sommerfeld_coefficient_mJ_per_K2_per_mol_of_atoms": 0.58, "density_g_per_cm3": 9.81, "volume_Å3_per_atom": 14.67, "magnetic_order": "ferromagnetic", "kind_of_order_is_decided_in_this_method": true, "net_moment_μB_per_formula_unit": 1.25, "formation_energy_with_spin_orbit_eV_per_atom": -0.623, "band_gap_with_spin_orbit_eV": 0.0, "states_at_fermi_level_with_spin_orbit_per_eV_per_atom": 0.25, "dimensions_of_bonding": 3, "is_polar": false, "nearest_neighbours_Å": {"V–Si": 2.41, "Ta–Si": 2.65}, "neighbours": {"Ta": "5 Si (4 at 2.65 and 1 at 2.73 Å), 6 V (2 at 2.83 and 4 at 2.93 Å) and 6 Ta (2 at 3.41 and 4 at 3.51 Å)", "V": "4 Si (2 at 2.41 and 2 at 2.54 Å), 6 Ta (2 at 2.83 and 4 at 2.93 Å) and 2 V at 2.95 Å", "Si1": "6 V at 2.41 Å and 3 Ta at 2.73 Å", "Si2": "3 V at 2.54 Å and 6 Ta at 2.65 Å"}, "shortest_distances_of_other_pairs_Å": {"Si–Si": 3.41}, "lowest_mixture_of_other_formulas": [{"formula": "Ta4VSi3", "space_group": "I4/mcm", "share_of_atoms": 0.667, "formation_energy_eV_per_atom": -0.688, "structure_is_from": "our own calculations"}, {"formula": "V3Si", "space_group": "Pm-3n", "share_of_atoms": 0.333, "formation_energy_eV_per_atom": -0.509, "structure_is_from": "the Materials Project"}], "energy_above_that_mixture_meV_per_atom": 3}, "notes_on_the_results": {"notes": ["The crystal lies 58 meV per atom above another structure of this formula, one from Alexandria in space group Pnma. That structure has a formation energy of −0.683 eV per atom and 14.5 Å³ per atom, and is listed with 12 atoms in its primitive cell. On its own mesh of k-points, that structure's gap is zero in r²SCAN.", "The relaxed crystal is itself among the listed phases, one built by analogy with a form of TaMnSi.", "Its electrons could fill whole bands, but these overlap the next by at least 0.78 eV."]}, "run_times": {"relaxation_and_ground_state": ["The learned potential PET-OMat, first guess at the structure, which DFT may not use (9 atoms): 9 s on 4 vCPUs (AMD EPYC).", "r²SCAN single point, 5 runs (9 atoms): from 12 s (432 k-points, light settings) to 40 s (432 k-points, spin-polarised, light settings) on 4 vCPUs (AMD EPYC), summing to 2.0 min.", "r²SCAN single point, 8 runs (spin-polarised): from 12 s to 39 s (both of those: 18 atoms, 6×6×6 k-mesh, light settings) on 16 vCPUs (AMD EPYC), summing to 3.4 min.", "r²SCAN relaxation, 3 runs (spin-polarised): from 13 s (9 atoms, 396 k-points, 6 steps) to 35 s (18 atoms, 6×6×6 k-mesh, 5 steps) on 16 vCPUs (AMD EPYC), summing to 78 s.", "r²SCAN single point with band energies (9 atoms, 960 k-points, bands at 158 k-points, spin-polarised): 16 s on 16 vCPUs (AMD EPYC).", "r²SCAN single point with density of states (9 atoms, 225 k-points, 1,800-point k-mesh for the density of states, spin-polarised): 14 s on 16 vCPUs (AMD EPYC).", "r²SCAN+SOC single point with density of states (9 atoms, 225 k-points, 1,800-point k-mesh for the density of states): 36 s on 16 vCPUs (AMD EPYC).", "Together these used 1.7 vCPU-hours."]}}